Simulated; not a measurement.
{"film": "amorphous Si₃N₄", "guest": "Pt", "method": "Plane-wave PAW DFT in our DFT code, at Γ, in fixed periodic cells with one added atom of the guest. Many starts were proposed by a learned potential, and r²SCAN found every structure here, with a cutoff of 330 eV, coarse grids and a held total spin. Energies are single points at those structures, with a free spin and the program's search for lower electronic states, in r²SCAN, r²SCAN+rVV10 and PBEsol at 570 eV, and in HSE06 and DD-PBE0 at 510 eV. (The cutoffs are smooth, and the program's warnings quote their upper ends, 10% higher.) Another method may prefer another site, spin or path than r²SCAN's. DD-PBE0 is PBE0 with 1/ε∞ of exact exchange, here 0.24. A full shell with a wide gap was tested for a magnetic state only in r²SCAN. There is no spin–orbit coupling, and no thermal or zero-point term. A cell's highest filled and lowest empty Kohn–Sham levels are given where they lie at the guest, shifted for its images, which can put them outside the gap.", "cells": "The film is modelled by 6 periodic cells, with no surface, which were chosen from 32 for a low energy, a wide gap and few dangling bonds. First learned NEP potentials quenched them from the melt at a median rate of about 20 K/ps and a chosen density, with springs against gas molecules, and the learned PET-MAD-S 1.6 annealed those. r²SCAN, in an earlier build of our DFT code, then aged each by keeping whichever of over 100 local disturbances lowered it, and r²SCAN+rVV10 relaxed it to zero stress. This record uses 4 of them.", "check_against_measurements": "We found no measured energy of solution or charge level to check these against. Ten ions' bonds in silica, two silicate glasses and As₂Se₃ were a mean of 3.7% from those in X-ray absorption, and mostly too long, which missed our mark of 3%. The measured ions have compensating charges nearby, which these lack, and six are in a glass of another composition.", "known_errors": "Cells scatter by a median 0.14 eV, and in 10 trials another seed's first search moved the stablest energy by a mean of 0.15 eV (each about 6% of a typical one), and at worst by 0.65 eV. In cells four times as large, 9 energies at charge +1 moved by a mean of 0.02 eV (about 1%), 16 at +2 by 0.10 eV (2%), and 10 at higher charges by 0.25 eV (5%), and at worst by 0.53 eV. About a tenth of charged sites have a potential that is centred away from the guest, and can be further off. VASP's r²SCAN, at the same structures, differed from 21 energies of solution by a mean of 0.04 eV (1.5%). A search twice as hard found a site over 0.1 eV lower for 16 of 81 charges, and ended that much higher for 3. Real films have rarer and deeper sites, and other defects, than a few small cells do, and their density may differ.", "film_alone": {"atoms_in_a_cell": {"N": 64, "Si": 48}, "density_g_per_cm3": 3.08, "r²SCAN_permittivity_at_Γ_as_a_median_of_three_cells": {"static": 8.44, "optical": 4.11}, "gap_at_Γ_eV": {"r²SCAN": 3.44, "r²SCAN+rVV10": 3.4, "PBEsol": 2.91, "HSE06": 4.31, "DD-PBE0": 4.98}, "flaws_summed_over_these_cells": {"N with 4 bonds": 14, "N with 2 bonds": 8, "Si with 5 bonds": 6}}, "definitions": "An energy of solution is that of moving one atom from its own crystal (fcc Pt, relaxed in each semilocal method on a dense mesh), or from the vacuum, to the lowest site found in a cell. Any electrons go to or from the middle of that method's gap. A real contact sets another Fermi level, and each eV higher adds the charge × 1 eV, so a negative energy needn't mean that the metal dissolves. A charge is the whole cell's, and needn't be the guest's oxidation state. Its images are corrected by Kumagai and Oba's scheme. Charges from −1 to +4 were tried. A learned potential relaxed over 100 starts in a cell, in its voids and its bonds, and at each charge r²SCAN relaxed the lowest few and some others. The guest replaces no atom, so a slow reaction with the film could end lower. A charge has values only if r²SCAN leaves no loose electron, hole or spin in the film in at least half of the cells, though the film's own bonds may take up or give a pair of electrons. A level under 0 or over the gap lies in a band. Two of the film's atoms count as bonded up to 0.33 Å over their covalent radii's sum, unless both are Si, Ge, B or P and they share two or more N, O or C neighbours. A bond is listed as broken or made only if their distance also changes by over 0.5 Å, and a metal's contacts with metals, Si or Ge aren't listed.", "stablest_charge_at_mid-gap": {"r²SCAN": "0", "r²SCAN+rVV10": "0", "PBEsol": "0", "HSE06": "0", "DD-PBE0": "0"}, "its_mean_energy_of_solution_eV": {"from_its_crystal": {"r²SCAN": 1.35, "r²SCAN+rVV10": 1.29, "PBEsol": 1.3}, "from_the_free_atom": {"r²SCAN": -4.32, "r²SCAN+rVV10": -4.82, "PBEsol": -5.11, "HSE06": -3.74, "DD-PBE0": -3.74}}, "references'_moments_μB": {"the_free_atom": 2.0}, "mean_charge_levels_over_the_valence_edge_eV": {"r²SCAN": {"+2/0": 0.62, "0/−1": 2.3}, "r²SCAN+rVV10": {"+2/0": 0.62, "0/−1": 2.28}, "PBEsol": {"+2/0": 0.54, "0/−1": 2.15}, "HSE06": {"+2/0": 1.29, "0/−1": 3.02}, "DD-PBE0": {"+2/0": 1.63, "0/−1": 3.35}}, "methods_agree_on": {"the_stablest_charge": true, "the_sign_from_its_crystal": true, "the_sign_from_the_free_atom": true}, "by_charge": {"−1": {"mean_from_its_crystal_eV": {"r²SCAN": 1.93, "r²SCAN+rVV10": 1.87, "PBEsol": 1.99}, "mean_from_the_free_atom_eV": {"r²SCAN": -3.73, "r²SCAN+rVV10": -4.23, "PBEsol": -4.42, "HSE06": -2.88, "DD-PBE0": -2.88}, "r²SCAN_lowest_sites": {"cell 1": {"from_its_crystal_eV": 2.0, "the_same_in_VASP_6.6.1_eV": 1.96, "charge_correction_in_that_eV": 0.19, "film's_bonds_changed": {"broken": {"Si–N": 1}}, "neighbours_Å": "Si 2.28, N 2.44, N 2.59, Si 2.74", "guest's_Bader_charge_e": -0.61, "cell's_moment_μB": 1.0, "guest's_Hirshfeld_moment_μB": 0.59, "highest_filled_level": {"over_the_film's_valence_edge_eV": 1.32, "share_on_the_guest": 0.5}, "lowest_empty_level": {"over_the_film's_valence_edge_eV": 2.31, "share_on_the_guest": 0.57}, "atoms_within_3.6_Å_of_the_guest_xyz": "Si -1.99 1.10 -0.07; N 2.09 -1.19 0.39; N 1.48 1.80 -1.13; Si 1.19 -1.56 1.91; N -0.30 -2.32 1.47; N 0.48 2.41 1.41; N 0.81 -0.12 2.76; Si -0.60 -2.97 -0.12; N -1.81 -2.19 -1.17; N -1.65 2.28 -1.28; Si 1.49 1.44 2.48; Si 1.07 1.35 -2.80; N -0.52 0.81 -3.15; Si 1.18 3.13 -0.01; Si 2.34 -2.36 -0.92; N -3.41 0.05 -0.57; Si -3.16 -1.66 -0.19; N 0.86 -3.35 -0.92; Si -1.11 2.62 2.20"}, "cell 2": {"charge_correction_in_that_eV": 0.21, "film's_bonds_changed": {"broken": {"Si–N": 2}}, "neighbours_Å": "N 2.10, N 2.12, Si 2.26, Si 2.28, Si 2.60, N 2.62", "guest's_Bader_charge_e": -0.92, "cell's_moment_μB": 1.0, "guest's_Hirshfeld_moment_μB": 0.26, "highest_filled_level": {"over_the_film's_valence_edge_eV": 1.71, "share_on_the_guest": 0.25}, "lowest_empty_level": {"over_the_film's_valence_edge_eV": 2.63, "share_on_the_guest": 0.27}, "atoms_within_3.6_Å_of_the_guest_xyz": "N -1.54 1.30 0.55; N 1.63 1.23 -0.57; Si -1.41 -1.75 -0.25; Si -1.04 0.02 -2.03; Si 1.18 -1.55 -1.72; N 1.32 0.63 2.17; N 0.13 -2.60 -0.52; Si -1.57 2.50 -0.62; N 0.28 -0.65 -2.94; Si 1.36 2.77 -0.05; N -2.19 -1.27 -1.77; N -1.46 1.69 -2.17; Si -2.49 0.80 1.80; Si 3.07 0.42 -0.76; Si 2.63 -0.47 1.89; Si 0.94 -3.01 1.00; N 2.36 -2.03 1.16; N -0.05 -2.54 2.34; Si 0.10 0.57 3.41; N 2.91 -1.11 -1.54; N -0.20 3.48 -0.28"}, "cell 3": {"from_its_crystal_eV": 2.55, "charge_correction_in_that_eV": 0.18, "film's_bonds_changed": {"broken": {"Si–N": 2}}, "neighbours_Å": "N 2.04, N 2.04, Si 2.25, N 2.35", "guest's_Bader_charge_e": -0.46, "cell's_moment_μB": 1.0}, "cell 4": {"from_its_crystal_eV": 1.2, "charge_correction_in_that_eV": 0.01, "film's_bonds_changed": {"broken": {"Si–N": 5}, "made": {"Si–N": 3}}, "neighbours_Å": "N 2.02, N 2.06, Si 2.28, Si 2.36", "guest's_Bader_charge_e": -0.46, "cell's_moment_μB": 1.0, "guest's_Hirshfeld_moment_μB": 0.01, "atoms_within_3.6_Å_of_the_guest_xyz": "N 1.37 -1.32 0.67; N -1.40 1.16 -0.96; Si -0.99 -1.58 1.31; Si -1.48 -0.66 -1.71; N 2.02 1.64 1.07; Si 2.01 -2.04 -0.73; Si -2.29 1.95 0.32; N -1.80 1.51 1.96; N -0.67 -2.21 -2.12; N 1.97 -1.08 -2.23; Si 1.93 -1.14 2.26; N -0.69 -0.05 -3.18; N -2.55 -1.93 0.65; N 2.25 1.70 -1.68; N 1.11 0.09 3.13; N -1.17 -1.13 2.96; Si -1.23 2.24 -2.34; Si 1.53 1.69 2.65; N -0.61 -3.27 1.32; Si 0.48 -1.39 -3.26"}}}, "0": {"mean_from_its_crystal_eV": {"r²SCAN": 1.35, "r²SCAN+rVV10": 1.29, "PBEsol": 1.3}, "mean_from_the_free_atom_eV": {"r²SCAN": -4.32, "r²SCAN+rVV10": -4.82, "PBEsol": -5.11, "HSE06": -3.74, "DD-PBE0": -3.74}, "r²SCAN_lowest_sites": {"cell 1": {"from_its_crystal_eV": 2.03, "the_same_in_VASP_6.6.1_eV": 2.01, "film's_bonds_changed": "none", "neighbours_Å": "N 2.03, N 2.10, Si 2.25", "guest's_Bader_charge_e": -0.31, "cell's_moment_μB": 0, "highest_filled_level": {"over_the_film's_valence_edge_eV": 0.3, "share_on_the_guest": 0.47}, "atoms_within_3.6_Å_of_the_guest_xyz": "N -0.39 0.27 1.97; N 0.91 -0.23 -1.87; Si 1.34 1.18 1.36; N -1.38 -1.83 -1.45; Si 2.55 0.30 -1.16; Si 0.31 -1.84 -2.14; N -2.04 1.03 -1.72; N 2.44 1.58 -0.01; Si -0.06 -1.21 2.76; N 0.67 -2.49 1.77; Si -1.84 1.04 2.44; N -2.47 1.87 1.08; Si -2.68 -0.62 -1.88; N 2.20 0.21 2.54; Si -3.14 1.45 -0.46; N 0.95 2.68 2.18"}, "cell 2": {"from_its_crystal_eV": 1.23, "film's_bonds_changed": {"broken": {"Si–N": 6}, "made": {"Si–N": 5}}, "neighbours_Å": "N 2.00, N 2.13, Si 2.29, N 2.47", "guest's_Bader_charge_e": -0.33, "cell's_moment_μB": 0, "highest_filled_level": {"over_the_film's_valence_edge_eV": 0.56, "share_on_the_guest": 0.38}, "lowest_empty_level": {"over_the_film's_valence_edge_eV": 2.94, "share_on_the_guest": 0.28}}, "cell 3": {"from_its_crystal_eV": 1.69, "film's_bonds_changed": "none", "neighbours_Å": "N 2.09, N 2.12, Si 2.34, Si 3.06", "guest's_Bader_charge_e": -0.26, "cell's_moment_μB": 0, "highest_filled_level": {"over_the_film's_valence_edge_eV": 0.78, "share_on_the_guest": 0.52}, "atoms_within_3.6_Å_of_the_guest_xyz": "N 1.03 -0.78 1.64; N -1.12 0.07 -1.79; Si 0.22 1.28 -1.95; Si -0.51 -1.54 -2.18; N 1.11 -1.79 -1.84; Si -0.28 -1.05 2.64; N -2.81 -0.79 0.22; Si -2.11 -2.22 0.14; N 1.61 2.11 -1.60; N -1.21 0.36 2.94; N -1.03 -2.56 1.73; N -1.40 -2.71 -1.37; N 2.82 1.76 0.57; N 0.91 0.44 -3.34; Si 3.04 1.36 -1.08; Si 2.03 -0.71 -2.81; Si -2.30 1.09 -2.46; Si 2.28 -1.93 1.95"}, "cell 4": {"from_its_crystal_eV": 0.45, "film's_bonds_changed": {"broken": {"Si–N": 5}, "made": {"Si–N": 3}}, "neighbours_Å": "N 2.03, N 2.07, Si 2.27, Si 2.36", "guest's_Bader_charge_e": -0.45, "cell's_moment_μB": 0, "lowest_empty_level": {"over_the_film's_valence_edge_eV": 3.19, "share_on_the_guest": 0.29}}}}, "+1": {"mean_from_its_crystal_eV": {"r²SCAN": 2.56, "r²SCAN+rVV10": 2.48, "PBEsol": 2.41}, "mean_from_the_free_atom_eV": {"r²SCAN": -3.11, "r²SCAN+rVV10": -3.63, "PBEsol": -4.01, "HSE06": -2.68, "DD-PBE0": -2.68}, "r²SCAN_lowest_sites": {"cell 1": {"from_its_crystal_eV": 3.44, "the_same_in_VASP_6.6.1_eV": 3.44, "charge_correction_in_that_eV": 0.17, "film's_bonds_changed": "none", "neighbours_Å": "N 2.08, N 2.14, Si 2.40, N 2.42, N 2.50, Si 2.69", "guest's_Bader_charge_e": 0.04, "cell's_moment_μB": 1.0, "guest's_Hirshfeld_moment_μB": 0.42, "highest_filled_level": {"over_the_film's_valence_edge_eV": -0.1, "share_on_the_guest": 0.32}, "lowest_empty_level": {"over_the_film's_valence_edge_eV": 0.85, "share_on_the_guest": 0.4}}, "cell 2": {"from_its_crystal_eV": 2.4, "charge_correction_in_that_eV": 0.13, "film's_bonds_changed": {"broken": {"Si–N": 6}, "made": {"Si–N": 5}}, "neighbours_Å": "N 2.00, N 2.14, N 2.22, Si 2.35", "guest's_Bader_charge_e": 0.04, "cell's_moment_μB": 1.0, "guest's_Hirshfeld_moment_μB": 0.48, "highest_filled_level": {"over_the_film's_valence_edge_eV": -0.42, "share_on_the_guest": 0.31}, "lowest_empty_level": {"over_the_film's_valence_edge_eV": 0.68, "share_on_the_guest": 0.46}, "atoms_within_3.6_Å_of_the_guest_xyz": "N 0.82 1.78 -0.42; N -0.65 -2.04 -0.04; N -1.69 -0.02 1.44; Si 1.73 -0.44 1.54; Si -1.45 -1.77 -1.59; Si -1.88 -1.75 1.22; N 0.74 0.03 2.82; Si 2.10 1.31 -1.62; Si 0.91 -2.90 0.08; Si -0.21 2.53 -1.76; N 2.44 -0.31 -1.94; N -2.83 -0.78 -1.23; N -1.78 1.93 -1.79; N 2.07 -2.12 1.22; N -0.28 -1.45 -2.86; Si 1.42 -1.54 -2.50; Si 1.07 3.01 0.76; Si -0.96 -0.38 3.13; N 3.13 0.57 1.45; N -1.07 -2.05 2.66; N 1.60 -2.85 -1.45"}, "cell 3": {"from_its_crystal_eV": 2.55, "charge_correction_in_that_eV": 0.18, "film's_bonds_changed": "none", "neighbours_Å": "N 2.08, N 2.12, N 2.45", "guest's_Bader_charge_e": 0.21, "cell's_moment_μB": 1.0, "guest's_Hirshfeld_moment_μB": 0.58, "highest_filled_level": {"over_the_film's_valence_edge_eV": -0.1, "share_on_the_guest": 0.43}, "lowest_empty_level": {"over_the_film's_valence_edge_eV": 1.07, "share_on_the_guest": 0.55}, "atoms_within_3.6_Å_of_the_guest_xyz": "N 1.19 -0.65 1.58; N -0.89 0.30 -1.90; N -2.39 -0.50 0.17; Si -0.33 -1.35 -2.27; Si 0.35 1.51 -2.25; Si -0.11 -0.89 2.59; N 1.29 -1.54 -1.88; Si -1.87 -2.04 0.08; N -0.86 -2.41 1.67; N -1.04 0.53 2.87; N -1.24 -2.53 -1.47; N 1.71 2.22 -1.65; Si 2.45 -1.78 1.86; N 3.00 1.90 0.47; Si -2.15 1.28 -2.58"}, "cell 4": {"from_its_crystal_eV": 1.83, "charge_correction_in_that_eV": 0.17, "film's_bonds_changed": {"broken": {"Si–N": 2}, "made": {"Si–N": 1}}, "neighbours_Å": "N 2.03, N 2.16, Si 2.31, N 2.34, N 2.54", "guest's_Bader_charge_e": 0.02, "cell's_moment_μB": 1.0, "guest's_Hirshfeld_moment_μB": 0.47, "lowest_empty_level": {"over_the_film's_valence_edge_eV": 0.21, "share_on_the_guest": 0.46}, "atoms_within_3.6_Å_of_the_guest_xyz": "N 0.11 -1.05 1.74; N 0.23 1.19 -1.79; Si -1.99 1.14 0.25; N 1.84 1.41 0.33; N 1.14 -2.23 -0.45; Si 1.04 2.51 -0.77; Si 0.43 -2.59 1.07; N -1.42 1.86 1.70; Si 1.27 0.08 -2.75; N -2.13 2.27 -1.01; Si 0.94 -0.51 3.15; Si 0.40 -2.72 -1.95; Si -1.26 1.94 -2.46; N 2.84 0.10 -2.00; Si 2.22 1.87 1.93; N 0.65 -1.51 -3.11; N -3.52 0.32 0.40; Si 3.19 1.36 -0.90"}}}, "+2": {"mean_from_its_crystal_eV": {"r²SCAN": 3.55, "r²SCAN+rVV10": 3.46, "PBEsol": 3.14}, "mean_from_the_free_atom_eV": {"r²SCAN": -2.12, "r²SCAN+rVV10": -2.65, "PBEsol": -3.28, "HSE06": -2.02, "DD-PBE0": -2.02}, "r²SCAN_lowest_sites": {"cell 1": {"from_its_crystal_eV": 4.4, "the_same_in_VASP_6.6.1_eV": 4.45, "charge_correction_in_that_eV": 0.65, "film's_bonds_changed": {"broken": {"Si–N": 1}, "made": {"Si–N": 1}}, "neighbours_Å": "N 1.97, N 2.03, N 2.04, N 2.38, Si 2.45", "guest's_Bader_charge_e": 0.51, "cell's_moment_μB": 0, "lowest_empty_level": {"over_the_film's_valence_edge_eV": 1.88, "share_on_the_guest": 0.42}, "atoms_within_3.6_Å_of_the_guest_xyz": "N 1.00 1.05 -1.33; N 1.80 0.37 0.87; N -1.72 -0.28 -1.07; N -1.12 -1.77 1.14; Si -1.28 -2.01 -0.58; Si 1.04 0.79 2.42; Si 2.32 1.54 -0.42; N 0.21 -2.75 -1.08; Si 0.67 0.48 -2.86; Si -2.93 0.66 -0.22; Si 0.35 -2.21 2.09; N -0.38 1.73 2.51; N -2.86 0.28 1.42; Si 2.79 -1.08 1.20; N 1.77 -2.45 1.17; N 0.77 -0.83 3.07; Si -1.62 -0.19 -2.84; N -0.18 -1.07 -3.13; Si -1.93 0.94 2.69; N -0.94 1.41 -3.05; Si -2.52 -1.26 2.17; Si -1.49 2.74 -1.79"}, "cell 2": {"from_its_crystal_eV": 3.26, "charge_correction_in_that_eV": 0.31, "film's_bonds_changed": {"broken": {"Si–N": 3}, "made": {"Si–N": 3}}, "neighbours_Å": "N 2.02, N 2.05, N 2.20, N 2.22", "guest's_Bader_charge_e": 0.57, "cell's_moment_μB": 0, "highest_filled_level": {"over_the_film's_valence_edge_eV": -0.35, "share_on_the_guest": 0.42}, "lowest_empty_level": {"over_the_film's_valence_edge_eV": 1.83, "share_on_the_guest": 0.44}}, "cell 3": {"from_its_crystal_eV": 3.8, "charge_correction_in_that_eV": 0.78, "film's_bonds_changed": {"made": {"Si–N": 1}}, "neighbours_Å": "N 1.96, N 2.02, N 2.15, Si 2.48", "guest's_Bader_charge_e": 0.49, "cell's_moment_μB": 0, "highest_filled_level": {"over_the_film's_valence_edge_eV": -1.04, "share_on_the_guest": 0.3}, "lowest_empty_level": {"over_the_film's_valence_edge_eV": 0.58, "share_on_the_guest": 0.47}, "atoms_within_3.6_Å_of_the_guest_xyz": "N -0.31 -1.41 1.32; N 1.47 1.36 0.27; N 0.18 1.26 -1.74; Si 1.97 0.61 -1.37; Si 0.39 2.56 1.01; Si -1.22 0.75 -2.51; N -0.31 -2.19 -2.02; N -0.01 1.74 2.51; N 2.03 -0.94 -2.21; Si 0.95 -2.58 1.67; N 1.57 -2.81 0.03; N -2.44 -0.38 -2.08; Si -1.69 -1.57 2.30; N 3.37 -0.26 -0.27; Si 2.73 -1.85 -0.86; Si 3.15 1.05 0.94; Si 0.63 -1.28 -3.16; N -0.99 3.32 0.27"}, "cell 4": {"from_its_crystal_eV": 2.75, "charge_correction_in_that_eV": 0.61, "film's_bonds_changed": {"broken": {"Si–N": 1}, "made": {"Si–N": 1}}, "neighbours_Å": "N 2.01, N 2.04, N 2.07, N 2.21", "guest's_Bader_charge_e": 0.62, "cell's_moment_μB": 0, "lowest_empty_level": {"over_the_film's_valence_edge_eV": 2.4, "share_on_the_guest": 0.38}}}}}, "charges_with_no_value": {"+3": "In r²SCAN a hole lies in the film, or in a new bond between its anions, in most or all of the cells.", "+4": "In r²SCAN a hole lies in the film, or in a new bond between its anions, in most or all of the cells."}, "doubts": ["Some of these results are doubtful; see the notes after them."], "notes_on_the_results": {"doubts": ["At charge −1 in cell 1, the guest binds to or undoes a flaw of the cell's own (N with 4 bonds), which may hold some of the charge, and may be rarer in a real film.", "At charge −1 in cell 2, the guest binds to or undoes a flaw of the cell's own (N with 2 bonds, N with 4 bonds), which may hold some of the charge, and may be rarer in a real film.", "At charge −1 in cell 3, in PBEsol, an electron lies in the film, away from the guest.", "At charge −1 in cell 3, in r²SCAN, r²SCAN+rVV10, HSE06 and DD-PBE0, much of the spin lies in the film, away from the guest.", "At charge −1 in cell 3, the guest binds to or undoes a flaw of the cell's own (N with 2 bonds, N with 4 bonds), which may hold some of the charge, and may be rarer in a real film.", "At charge −1 in cell 4, in r²SCAN, r²SCAN+rVV10, PBEsol, HSE06 and DD-PBE0, much of the spin lies in the film, away from the guest.", "At charge −1 in cell 4, the guest binds to or undoes a flaw of the cell's own (N with 4 bonds, Si with 5 bonds), which may hold some of the charge, and may be rarer in a real film.", "At charge −1 in cell 4, the film ends 0.29 eV lower in r²SCAN once the guest is taken out again, and that gain isn't counted.", "At charge 0 in cell 1, the guest binds to or undoes a flaw of the cell's own (N with 4 bonds, Si with 5 bonds), which may hold some of the charge, and may be rarer in a real film.", "At charge 0 in cell 2, the guest binds to or undoes a flaw of the cell's own (N with 2 bonds, N with 4 bonds), which may hold some of the charge, and may be rarer in a real film.", "At charge 0 in cell 3, the guest binds to or undoes a flaw of the cell's own (N with 2 bonds), which may hold some of the charge, and may be rarer in a real film.", "At charge 0 in cell 4, the guest binds to or undoes a flaw of the cell's own (N with 4 bonds, Si with 5 bonds), which may hold some of the charge, and may be rarer in a real film.", "At charge 0 in cell 4, the film ends 0.29 eV lower in r²SCAN once the guest is taken out again, and that gain isn't counted.", "At charge +1 in cell 2, the guest binds to or undoes a flaw of the cell's own (N with 2 bonds, N with 4 bonds), which may hold some of the charge, and may be rarer in a real film.", "At charge +1 in cell 3, the guest binds to or undoes a flaw of the cell's own (N with 2 bonds), which may hold some of the charge, and may be rarer in a real film.", "At charge +1 in cell 4, the guest binds to or undoes a flaw of the cell's own (N with 2 bonds, N with 4 bonds), which may hold some of the charge, and may be rarer in a real film.", "At charge +2 in cell 1, the guest binds to or undoes a flaw of the cell's own (N with 2 bonds), which may hold some of the charge, and may be rarer in a real film.", "At charge +2 in cell 2, the guest binds to or undoes a flaw of the cell's own (N with 2 bonds, N with 4 bonds), which may hold some of the charge, and may be rarer in a real film.", "At charge +2 in cell 3, the guest binds to or undoes a flaw of the cell's own (N with 2 bonds), which may hold some of the charge, and may be rarer in a real film.", "At charge +2 in cell 4, the guest binds to or undoes a flaw of the cell's own (N with 2 bonds), which may hold some of the charge, and may be rarer in a real film."]}, "run_times": ["relaxations with a learned potential, and not DFT, 48 runs (113 atoms): 4 to 28 s each on one shared H100.", "relaxations at each charge, in r²SCAN at the searches' cutoff, in our DFT code, 4 runs (113 atoms): 104 to 182 s each on one H100.", "single points in r²SCAN, then r²SCAN+rVV10, then PBEsol, with the search for lower states, in our DFT code, 20 runs (112 to 113 atoms): 47 to 232 s each on 8 vCPUs (AMD EPYC, AMD EPYC 9755, Intel Xeon, Intel Xeon 6975P-C).", "single points in HSE06, then DD-PBE0, with the search for lower states, in our DFT code, 4 runs (112 atoms): 13 to 22 s each on one H200.", "single points in HSE06, then DD-PBE0, with the search for lower states, in our DFT code, 12 runs (113 atoms): 21 to 50 s each on one H100.", "relaxations of the film with the guest taken out, in r²SCAN at the searches' cutoff, in our DFT code, 4 runs (112 atoms): 183 to 346 s each on 4 vCPUs (AMD EPYC 9755).", "single points in r²SCAN, with the search for lower states, in our DFT code, 3 runs (112 atoms): 35 to 125 s each on 8 vCPUs (AMD EPYC 9755).", "relaxations at each charge, in r²SCAN at the searches' cutoff, in our DFT code, 2 runs (113 atoms): 284 to 775 s each on 4 vCPUs (AMD EPYC 9755).", "single points in HSE06, then DD-PBE0, with the search for lower states, in our DFT code, 4 runs (113 atoms): 447 to 572 s each on 16 vCPUs (AMD EPYC 9755, Intel Xeon 6975P-C).", "the free atom in r²SCAN, in our DFT code (1 atoms): 597 s on 8 vCPUs (Intel Xeon).", "the free atom in r²SCAN+rVV10, in our DFT code (1 atoms): 1,055 s on 8 vCPUs (Intel Xeon).", "the free atom in PBEsol, in our DFT code (1 atoms): 42 s on 8 vCPUs (AMD EPYC).", "the free atom in HSE06, in our DFT code (1 atoms): 280 s on 8 vCPUs (Intel Xeon).", "the free atom in DD-PBE0, in our DFT code (1 atoms): 108 s on 8 vCPUs (AMD EPYC).", "the guest's own crystal, relaxed in r²SCAN, in our DFT code (1 atoms): 18 s on 8 vCPUs (Intel Xeon).", "the guest's own crystal, relaxed in r²SCAN+rVV10, in our DFT code (1 atoms): 19 s on 8 vCPUs (Intel Xeon).", "the guest's own crystal, relaxed in PBEsol, in our DFT code (1 atoms): 13 s on 8 vCPUs (Intel Xeon)."]}